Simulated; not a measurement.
{"material": "amorphous B₀.₆Hf₀.₄O₁.₇ on GaN", "family": "amorphous insulators on GaN and silicon carbide", "design": {"channel": "GaN", "host": "B", "guest": "Hf", "share": 0.4, "nitrogen": 0}, "what": "one cell of amorphous B₀.₆Hf₀.₄O₁.₇", "formula": "Hf17B26O73", "method": "Quenched from the melt with the learned potential PET-MAD, which also gave the vibrations, and relaxed with its cell in r²SCAN (our DFT code). The gap with vibrations is from one snapshot, so its difference from the gap at rest is noisy. A gap is at Γ. It passes over one filled level for every 20 anions, and up to as many empty ones that are spread over fewer than ten atoms. The optical permittivity is from r²SCAN in VASP.", "check_against_measurements": {"summary": "Barriers for holes were compared with 18 photoemission values from three groups, mostly of simple oxides on GaN. A change of insulator within one group's values was 0.63 eV off, against 1.03 eV for predicting no change, but among the metal oxides alone it was hardly better than predicting no change. Barriers for electrons failed the same check (1.6 eV off, no better than no change), and oxynitrides, the interface's own dipole and the other properties are unchecked.", "properties": {"barrier for holes": {"bar": "missed, with an error in a change of 0.63 eV, where 0.5 was allowed and predicting no change gives 1.03", "least_change_taken_as_resolved": "0.65 eV"}}, "failed": {"barrier for electrons": "an error in a change of 1.63 eV, against a bar of 0.50 and 1.60 for predicting no change"}}, "known_limit": "Against 12 measured cases on GaN and SiC, ten of this method's conduction edges were within about 0.8 eV, as often high as low. MgO's was about 3 eV too low, and that of an oxide of Al and Ti 1.5 eV too high. So a change in the barrier for electrons between insulators was no better than predicting none.", "caveats": ["By our own rule, a cell is partly crystallised if its cations' strongest Bragg peak is over half a perfect crystal's. Glassy ones have 0.15 to 0.4 of it, and some lie between.", "The hybrid's gaps of these glasses can miss those of real films by about 2 eV either way. Silica's is 9.9 eV against a measured 8.9 (Afanas'ev and Stesmans, 2000), and MgO's barriers on GaN are 2.3 eV for holes and 0.1 for electrons, against a measured 1.2 and 2.8 (Supardan and colleagues, 2019)."], "quench_ps": 14.7, "partly_crystallised": false, "density_g_cm3": 5.08, "optical_permittivity_zz": 2.805, "gap_ev": {"r2scan": 5.231, "hse06": 6.412, "dielectric_dependent_pbe0": 8.273, "dielectric_dependent_pbe0_with_vibrations": 7.631}, "cations": {"B": {"anions_around": 3.115, "median_bond_angstrom": 1.379}, "Hf": {"anions_around": 6.529, "median_bond_angstrom": 2.129}}, "largest_force_left_ev_angstrom": 0.026, "structure_from_learned_potential": {"lattice_angstrom": [[11.432, 0.0, 0.0], [0.0, 11.432, 0.0], [0.0, 0.0, 11.432]], "sites_fractional": [["B", 0.0231, 0.1635, 0.5188], ["O", 0.5174, 0.5884, 0.874], ["O", 0.631, 0.5197, 0.0591], ["O", 0.3198, 0.5976, 0.8046], ["O", 0.682, 0.7144, 0.7579], ["O", 0.2159, 0.5182, 0.1588], ["B", 0.9064, 0.251, 0.9157], ["B", 0.7061, 0.704, 0.6332], ["O", 0.7189, 0.2417, 0.3057], ["Hf", 0.7868, 0.1368, 0.1614], ["O", 0.4493, 0.9566, 0.9595], ["O", 0.699, 0.8042, 0.5703], ["Hf", 0.341, 0.3383, 0.1411], ["Hf", 0.2287, 0.7291, 0.8636], ["O", 0.5526, 0.9468, 0.2136], ["O", 0.5208, 0.8492, 0.7938], ["O", 0.8663, 0.7351, 0.2316], ["Hf", 0.275, 0.1234, 0.3347], ["O", 0.5982, 0.4879, 0.3202], ["O", 0.0225, 0.4313, 0.3139], ["B", 0.762, 0.5463, 0.4927], ["B", 0.1477, 0.0772, 0.9237], ["O", 0.0367, 0.2789, 0.4665], ["O", 0.4474, 0.7078, 0.4657], ["B", 0.7108, 0.3248, 0.9201], ["B", 0.2012, 0.5754, 0.5163], ["O", 0.906, 0.2371, 0.7975], ["O", 0.1298, 0.0938, 0.4802], ["O", 0.9363, 0.0625, 0.0775], ["O", 0.1973, 0.2672, 0.2568], ["O", 0.2958, 0.263, 0.4632], ["O", 0.0558, 0.9988, 0.9152], ["O", 0.7446, 0.4244, 0.866], ["O", 0.3173, 0.8723, 0.8193], ["B", 0.7009, 0.8845, 0.4818], ["Hf", 0.2268, 0.7102, 0.1574], ["O", 0.7697, 0.6193, 0.4012], ["O", 0.4424, 0.4393, 0.7509], ["O", 0.9405, 0.9376, 0.5476], ["B", 0.1355, 0.4521, 0.1049], ["B", 0.9718, 0.9757, 0.9998], ["O", 0.1965, 0.6895, 0.5515], ["Hf", 0.4468, 0.58, 0.3476], ["O", 0.4261, 0.1882, 0.2604], ["O", 0.1925, 0.1026, 0.0316], ["O", 0.8123, 0.6146, 0.057], ["Hf", 0.4601, 0.0421, 0.1067], ["B", 0.4265, 0.8955, 0.8598], ["O", 0.1213, 0.6824, 0.9981], ["O", 0.0143, 0.4723, 0.1081], ["B", 0.5457, 0.4404, 0.0741], ["B", 0.9698, 0.7237, 0.2935], ["B", 0.3717, 0.3446, 0.7457], ["Hf", 0.7296, 0.5914, 0.9034], ["O", 0.8419, 0.4477, 0.232], ["B", 0.1956, 0.2512, 0.8066], ["O", 0.0742, 0.7389, 0.7645], ["O", 0.3408, 0.7322, 0.0106], ["Hf", 0.9556, 0.7129, 0.0549], ["B", 0.9588, 0.6996, 0.7706], ["B", 0.9594, 0.4555, 0.2138], ["O", 0.3934, 0.4102, 0.2913], ["B", 0.6511, 0.9349, 0.2782], ["O", 0.1298, 0.0515, 0.2424], ["O", 0.1722, 0.9033, 0.577], ["O", 0.7958, 0.2521, 0.9731], ["O", 0.12, 0.4937, 0.54], ["O", 0.9291, 0.2259, 0.2269], ["O", 0.6189, 0.14, 0.0831], ["O", 0.6, 0.7004, 0.1903], ["O", 0.6292, 0.7525, 0.949], ["O", 0.9035, 0.6573, 0.8685], ["O", 0.0021, 0.2552, 0.9796], ["O", 0.4298, 0.2122, 0.0351], ["O", 0.596, 0.2966, 0.9351], ["O", 0.3906, 0.6506, 0.2056], ["Hf", 0.5558, 0.3141, 0.324], ["O", 0.2474, 0.7824, 0.3236], ["Hf", 0.4967, 0.6626, 0.0525], ["Hf", 0.0239, 0.7909, 0.5683], ["Hf", 0.8754, 0.3159, 0.3789], ["O", 0.7504, 0.995, 0.245], ["O", 0.1778, 0.3484, 0.0601], ["O", 0.9079, 0.1267, 0.4652], ["Hf", 0.0739, 0.1953, 0.1261], ["O", 0.3168, 0.9964, 0.2049], ["O", 0.308, 0.9979, 0.4652], ["O", 0.7985, 0.4305, 0.4839], ["O", 0.4325, 0.4724, 0.0549], ["O", 0.0093, 0.1593, 0.6402], ["O", 0.2862, 0.5333, 0.4376], ["O", 0.101, 0.3041, 0.7576], ["O", 0.1902, 0.1322, 0.8268], ["O", 0.9195, 0.8701, 0.0033], ["B", 0.5544, 0.2391, 0.0371], ["B", 0.8655, 0.0187, 0.5053], ["O", 0.7157, 0.5899, 0.5978], ["O", 0.7492, 0.9946, 0.4975], ["Hf", 0.1705, 0.3854, 0.4091], ["O", 0.5635, 0.3358, 0.134], ["B", 0.0059, 0.2338, 0.7299], ["O", 0.9912, 0.7415, 0.4075], ["B", 0.3953, 0.2767, 0.5349], ["B", 0.4266, 0.5423, 0.812], ["Hf", 0.7345, 0.6047, 0.2311], ["B", 0.606, 0.7784, 0.833], ["O", 0.3749, 0.2706, 0.6512], ["O", 0.6471, 0.8656, 0.3775], ["O", 0.5016, 0.2896, 0.486], ["O", 0.9026, 0.7098, 0.6657], ["B", 0.1953, 0.0027, 0.5186], ["O", 0.2931, 0.3177, 0.8311], ["O", 0.0544, 0.6876, 0.2143], ["Hf", 0.3094, 0.807, 0.472], ["B", 0.1978, 0.9717, 0.1782], ["O", 0.1647, 0.8773, 0.1206]]}, "structure_after_r2scan": {"lattice_angstrom": [[11.556, 0.224, 0.163], [0.224, 11.48, -0.068], [0.163, -0.068, 11.054]], "sites_fractional": [["B", 0.0341, 0.1831, 0.5258], ["O", 0.5246, 0.5876, 0.8612], ["O", 0.6273, 0.5122, 0.0563], ["O", 0.3272, 0.5942, 0.7973], ["O", 0.6999, 0.7285, 0.7741], ["O", 0.166, 0.5283, 0.2276], ["B", 0.9081, 0.2685, 0.9446], ["B", 0.7585, 0.716, 0.6493], ["O", 0.7126, 0.23, 0.3046], ["Hf", 0.7838, 0.1192, 0.1549], ["O", 0.4334, 0.954, 0.9543], ["O", 0.7249, 0.8063, 0.5725], ["Hf", 0.3311, 0.3367, 0.1038], ["Hf", 0.2287, 0.7233, 0.8606], ["O", 0.5599, 0.9231, 0.2051], ["O", 0.5225, 0.8484, 0.7889], ["O", 0.8535, 0.7171, 0.2389], ["Hf", 0.2827, 0.1256, 0.337], ["O", 0.5919, 0.4699, 0.3178], ["O", 0.0127, 0.3701, 0.2596], ["B", 0.7708, 0.54, 0.5077], ["B", 0.1553, 0.0768, 0.9151], ["O", 0.0423, 0.2837, 0.449], ["O", 0.442, 0.7005, 0.4579], ["B", 0.7103, 0.3158, 0.915], ["B", 0.1923, 0.5821, 0.4956], ["O", 0.9265, 0.2502, 0.8241], ["O", 0.1333, 0.1003, 0.4885], ["O", 0.94, 0.0612, 0.0574], ["O", 0.211, 0.2589, 0.2285], ["O", 0.2856, 0.2771, 0.4488], ["O", 0.0766, 0.99, 0.9039], ["O", 0.7426, 0.4159, 0.8629], ["O", 0.3174, 0.8598, 0.8057], ["B", 0.7197, 0.8861, 0.4843], ["Hf", 0.2155, 0.7231, 0.1608], ["O", 0.7523, 0.6047, 0.4087], ["O", 0.4502, 0.4293, 0.7527], ["O", 0.9475, 0.9569, 0.5807], ["B", 0.1227, 0.489, 0.1211], ["B", 0.9863, 0.9691, 0.987], ["O", 0.192, 0.6939, 0.5419], ["Hf", 0.4451, 0.5729, 0.3357], ["O", 0.4448, 0.159, 0.2755], ["O", 0.1761, 0.127, 0.024], ["O", 0.792, 0.6254, 0.056], ["Hf", 0.4697, 0.0313, 0.1064], ["B", 0.421, 0.8901, 0.8517], ["O", 0.1226, 0.6731, 0.004], ["O", 0.999, 0.5129, 0.1089], ["B", 0.5477, 0.4301, 0.0645], ["B", 0.9526, 0.7394, 0.3007], ["B", 0.3745, 0.3432, 0.7513], ["Hf", 0.7231, 0.5852, 0.8983], ["O", 0.8298, 0.4371, 0.2219], ["B", 0.2167, 0.2452, 0.8215], ["O", 0.0681, 0.7309, 0.7605], ["O", 0.3352, 0.7318, 0.0046], ["Hf", 0.9467, 0.7027, 0.0579], ["B", 0.9545, 0.6967, 0.7759], ["B", 0.9426, 0.4412, 0.1896], ["O", 0.3858, 0.3973, 0.2615], ["B", 0.6561, 0.9205, 0.2735], ["O", 0.1344, 0.0487, 0.2506], ["O", 0.1721, 0.9081, 0.5833], ["O", 0.7926, 0.2535, 0.9855], ["O", 0.0959, 0.5186, 0.4907], ["O", 0.9165, 0.1745, 0.2496], ["O", 0.6218, 0.1246, 0.0728], ["O", 0.5654, 0.6702, 0.214], ["O", 0.6096, 0.7516, 0.9607], ["O", 0.9065, 0.6396, 0.8691], ["O", 0.9851, 0.2923, 0.0273], ["O", 0.4354, 0.2004, 0.0308], ["O", 0.6009, 0.2758, 0.9163], ["O", 0.3626, 0.6282, 0.1934], ["Hf", 0.5484, 0.2998, 0.3168], ["O", 0.249, 0.8005, 0.3233], ["Hf", 0.484, 0.6521, 0.0505], ["Hf", 0.0261, 0.8046, 0.5769], ["Hf", 0.8705, 0.299, 0.3808], ["O", 0.7532, 0.9732, 0.2287], ["O", 0.1868, 0.4185, 0.0456], ["O", 0.9109, 0.1415, 0.4925], ["Hf", 0.0607, 0.1919, 0.1501], ["O", 0.3204, 0.0005, 0.1985], ["O", 0.3112, 0.0006, 0.4728], ["O", 0.8068, 0.4234, 0.4916], ["O", 0.4375, 0.4632, 0.0337], ["O", 0.0341, 0.202, 0.6491], ["O", 0.2891, 0.5264, 0.439], ["O", 0.1205, 0.3117, 0.7999], ["O", 0.2108, 0.1248, 0.8166], ["O", 0.94, 0.8622, 0.9939], ["B", 0.5587, 0.2255, 0.0263], ["B", 0.874, 0.0303, 0.5229], ["O", 0.7543, 0.5932, 0.6209], ["O", 0.7675, 0.9963, 0.4904], ["Hf", 0.1689, 0.4007, 0.3705], ["O", 0.5698, 0.3243, 0.1203], ["B", 0.0264, 0.256, 0.7549], ["O", 0.9673, 0.7617, 0.4192], ["B", 0.3762, 0.2951, 0.5279], ["B", 0.4349, 0.5381, 0.8044], ["Hf", 0.7208, 0.591, 0.2359], ["B", 0.6064, 0.7824, 0.8398], ["O", 0.3442, 0.2887, 0.647], ["O", 0.6543, 0.8674, 0.3841], ["O", 0.4848, 0.308, 0.4862], ["O", 0.8905, 0.7326, 0.677], ["B", 0.198, 0.0082, 0.5268], ["O", 0.3157, 0.304, 0.8522], ["O", 0.0431, 0.7365, 0.2169], ["Hf", 0.3125, 0.8099, 0.476], ["B", 0.205, 0.9745, 0.1781], ["O", 0.1769, 0.8885, 0.1062]]}, "run_times": ["r²SCAN and HSE06 on the channel's crystal in our DFT code (4 atoms): 11 s on 16 vCPUs (Intel Xeon).", "melt, quench and vibrations of the glass with PET-MAD, 6 runs (116 atoms): 936 to 1,379 s each on 4 vCPUs (Intel Xeon).", "r²SCAN relaxation of the glass in our DFT code, 6 runs (116 atoms): 225 to 926 s each on 16 vCPUs (AMD EPYC).", "levels of the glass in our DFT code, once with HSE06 and twice with dielectric-dependent PBE0, 6 runs (116 atoms): 407 to 708 s each on 16 vCPUs (AMD EPYC, Intel Xeon).", "melt and quench of the insulator on the channel with PET-MAD, 10 runs (293 atoms): 593 to 2,355 s each on 16 vCPUs (AMD EPYC, Intel Xeon).", "r²SCAN relaxation of the stack in our DFT code, 10 runs (383 atoms): 440 to 1,163 s each on 16 vCPUs (AMD EPYC, Intel Xeon)."]}